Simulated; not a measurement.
{"step": "HMe-amd* → Me-amd* + H*", "abbreviations": {"HMe-amd": "N,N'-dimethylacetamidine, C4H10N2", "Me-amd": "N,N'-dimethylacetamidinate, C4H9N2"}, "face": "RuAl(110)", "about": "Part of a network of reactions for the thermal atomic layer deposition of RuAl on itself. The slab was cut from the crystal at rev-vdW-DF2's lattice (a = 2.993 Å), and is 6.3 Å thick, with its lowest 50% of atoms held and Al and Ru outermost. In rev-vdW-DF2 its surface energy is 42% above that of the lowest face that was tried, (100), at chemical potentials midway between those of the film's equilibria with its two neighbouring solids. In rev-vdW-DF2's tests of this slab with Cl, CO and an adatom, a finer k-mesh than the energies' moved an energy of adsorption by up to 0.007 eV (0.4%), a wider cell (where the site was the same) by 0.01 eV (0.6%), and more held layers by 0.05 eV (2.7%), where the percentages are of those energies' mean size. The clean slab has no moment in rev-vdW-DF2, but r²SCAN+rVV10 has a magnetic state that is 1 meV an atom lower, which isn't used.", "method": "Plane-wave PAW DFT in our DFT code. rev-vdW-DF2 made the structures and vibrations, from starts that learned potentials proposed, and r²SCAN+rVV10, optB88-vdW and RPBE are single points on those structures. optB88-vdW is close kin to rev-vdW-DF2, so their agreement shows little, and RPBE has no dispersion, so it binds large fragments too weakly. A star marks what is adsorbed. Each fragment is alone in its cell on a clean face, where a film that grows is crowded and rough. Energies are electronic, with no zero-point energy unless they say so. The slab is Al32Ru32, with its lowest 32 atoms held, in a cell of 1.01 nm² by 25 Å, with a dipole correction. Its k-mesh is 2×2 shifted for structures and 3×3 for energies, which are extrapolated from a Gaussian smearing of 0.2 eV. Each energy had a search for lower electronic states. rev-vdW-DF2's also tested for a magnet, and the other methods have spin only where it found one. Wavenumbers are with the slab held still, so by the reduced mass the stretch of a bond to one of its atoms is too low, by up to about half where that atom is much the lighter. Reactants and products are each at their lowest found, and apart, from runs that aren't among those timed here. Free molecules and solids were relaxed in rev-vdW-DF2 too, in cells and meshes of their own, and each method has one cutoff for them and the slab. Atoms count as bonded within 1.22 times the sum of their covalent radii plus 0.1 Å, and hollows of different stacking aren't told apart.", "search": "The learned potential PET-MAD began 18 scans and 40 guesses with the bonds half made, and refined the lowest, which it also tried at 24 other places. Another learned potential climbed from 32 copies of the lowest tops. DFT tried 3 of the lowest paths, and a lower one may exist. Moves between sites and conformers are taken to be faster than the step. One calculator jumped between all these structures, which is the likely cause of any warning on its trajectory's energy.", "known_errors": ["Against 15 barriers of small molecules on Ru, Rh, Ir and NiAl, derived from measurements (three are those of functionals that match molecular beams, one of them RPBE), the mean absolute error was 0.41 eV (46% of the mean size) in rev-vdW-DF2, 0.50 (55%) in r²SCAN+rVV10, 0.35 (39%) in optB88-vdW and 0.16 (18%) in RPBE. On average rev-vdW-DF2 put the 7 from the gas 0.56 eV (77%) too low, the 5 splittings on the surface 0.29 eV (31%) too low and the 3 recombinations 0.28 eV (22%) too high. In rev-vdW-DF2, 29 differences between them of over 0.2 eV (0.87 on average) were 58% off, and 86% had the right sign. So rev-vdW-DF2 missed our pass mark (0.2 eV and 25%, with differences under 50% off and 85% right in sign). RPBE met it. Trends between faces are barely tested. No measured case had a halogen, a precursor or a large ligand, or was on Mo or a silicide.", "A random 162 steps were searched again on PET-MAD alone, about three times as hard and from another seed. In rev-vdW-DF2 its top was over 0.1 eV lower (about 14% of a typical barrier) in 24, and that much higher in 11. Only 10 of the lower ones were converged saddles that lead to the products, and those were at most 0.5 eV lower.", "As a test of the program alone, VASP made r²SCAN+rVV10 single points on the same structures for 1099 steps of smaller fragments without spin. Its barriers differed from our DFT code's by a mean 0.004 eV (0.6% of their mean size), and by at most 0.03."], "outcome": "The top is a saddle that was converged on DFT's forces, with a negative curvature along its mode. DFT relaxations from its two sides gave the structures before and after it. Those could stop at 0.05 eV/Å, so either may be a shelf and no true minimum.", "top_above_the_reactants_eV": {"rev-vdW-DF2": 0.87, "r²SCAN+rVV10": 0.94, "optB88-vdW": 0.88, "RPBE": 0.6, "range": "0.34 eV, 41% of their mean size (0.07 eV without RPBE)"}, "top_above_the_free_molecule_eV": {"rev-vdW-DF2": -1.19, "r²SCAN+rVV10": -1.35, "optB88-vdW": -1.15, "RPBE": 0.17, "range": "1.52 eV, 158% of their mean size (0.20 eV without RPBE)", "signs": "differ, but only by RPBE's"}, "reaction_energy_eV": {"rev-vdW-DF2": -0.33, "r²SCAN+rVV10": -0.35, "optB88-vdW": -0.34, "RPBE": -0.58, "range": "0.25 eV, 62% of their mean size (0.02 eV without RPBE)", "signs": "agree"}, "rates": {"about": "By transition-state theory, at kT/h over the highest in free energy of the top and the two sides, with no tunnelling, diffusion or count of equivalent paths. Where two fragments meet, a constant is per site, and is to be multiplied by both coverages. The adsorbate's atoms vibrate harmonically on a rigid slab, with imaginary modes and those under 50 cm⁻¹ raised to that, which understates the entropy of what is loosely bound.", "°C": [200, 300, 400], "forward": {"rev-vdW-DF2_zero_point_change_to_the_top_eV": -0.18, "rev-vdW-DF2_prefactor_over_the_top_at_300_°C_per_s": "1.2e+14", "log10_rate_constant_per_s": {"rev-vdW-DF2": [6.6, 8.0, 9.0], "r²SCAN+rVV10": [5.9, 7.4, 8.5], "optB88-vdW": [6.5, 7.9, 8.9], "RPBE": [9.5, 10.4, 11.0], "range": [3.6, 3.0, 2.5], "range_without_RPBE": [0.7, 0.6, 0.5]}}, "backward": {"rev-vdW-DF2_zero_point_change_to_the_top_eV": -0.02, "rev-vdW-DF2_prefactor_over_the_top_at_300_°C_per_s": "7.2e+12", "log10_rate_constant_per_s": {"rev-vdW-DF2": [0.2, 2.4, 4.0], "r²SCAN+rVV10": [-0.7, 1.7, 3.4], "optB88-vdW": [0.0, 2.3, 3.9], "RPBE": [0.4, 2.6, 4.2], "range": [1.1, 0.9, 0.8], "range_without_RPBE": [0.9, 0.7, 0.6]}}, "from_the_gas": {"about": "Of an ideal gas that is trapped at every collision, and then either leaves or takes this step, on 15 sites a nm².", "collisions_per_site_and_s_at_10_Pa": [8700.0, 7900.0, 7300.0], "log10_chance_per_collision": {"rev-vdW-DF2": [0.0, 0.0, 0.0], "r²SCAN+rVV10": [0.0, 0.0, 0.0], "optB88-vdW": [0.0, 0.0, 0.0], "RPBE": [-6.6, -6.4, -6.2], "range": [6.6, 6.4, 6.2], "range_without_RPBE": [0.0, 0.0, 0.0]}}}, "in_rev-vdW-DF2": {"apart": {"HMe-amd*": "N to 1 Al and 1 Ru; C to 1 Ru; N to 1 Ru", "Me-amd*": "N to 1 Ru (×2)", "H*": "H to 2 Ru"}, "along_the_path": {"before": {"eV_against_the_top_on_the_structures_mesh": -0.37, "parting_N11–H12_Å": 1.04, "bonded": "N to 1 Ru (×2)"}, "top": {"eV_against_the_top_on_the_structures_mesh": 0.0, "parting_N11–H12_Å": 1.41, "bonded": "N to 1 Ru (×2); H to 1 Ru"}, "after": {"eV_against_the_top_on_the_structures_mesh": -1.07, "parting_N11–H12_Å": 2.57, "bonded": "N to 1 Ru (×2); H to 1 Al and 2 Ru"}}, "at_the_top": {"bonds_to_the_slab_Å": {"N5–Ru(s)": [2.11], "N11–Ru(s)": [2.19], "H12–Ru(s)": [1.73]}, "own_bonds_Å": {"C1–N5": 1.47, "N5–C6": 1.33, "C6–C7": 1.51, "C6–N11": 1.36, "N11–C13": 1.47}, "bader_charge_e": -0.31, "bader_charges_e": {"C1": 0.31, "N5": -1.08, "C6": 0.99, "C7": 0.02, "N11": -1.04, "C13": 0.32}, "work_function_eV": {"clean": 4.91, "with_it": 3.61}, "d_band_centre_of_the_bonded_atoms_when_clean_eV": -0.83, "largest_move_of_a_slab_atom_Å": 0.14, "wavenumbers_cm-1": "1094i 45 65 92 106 122 192 211 231 243 245 326 367 449 502 551 592 610 805 959 1001 1016 1073 1087 1099 1123 1128 1339 1355 1367 1400 1408 1419 1426 1439 1443 1462 1486 1573 2894 2905 2945 2957 2970 2981 2992 3032 3068", "structure_Å": "C1 0.00 0.00 2.99; H2 -0.69 0.82 3.26; H3 0.81 0.43 2.39; H4 0.45 -0.41 3.91; N5 -0.68 -1.04 2.20; C6 -1.45 -1.89 2.87; C7 -1.75 -1.67 4.34; H8 -2.76 -2.01 4.59; H9 -1.67 -0.61 4.60; H10 -1.04 -2.22 4.98; N11 -2.02 -2.96 2.27; H12 -1.09 -3.64 1.44; C13 -2.77 -3.93 3.08; H14 -3.79 -3.56 3.26; H15 -2.85 -4.86 2.50; H16 -2.27 -4.14 4.04; Ru(s) -0.43 -0.89 0.11; Ru(s) -2.10 -3.26 0.10"}}, "notes": ["No barrier was sought between the gas and its adsorbed state."], "run_times": ["a search for a fragment's poses with the learned potential PET-MAD (80 atoms): 589 s on 16 vCPUs (Intel Xeon).", "a search for a step's saddles with the learned potential PET-MAD (80 atoms): 562 s on 16 vCPUs (AMD EPYC).", "rev-vdW-DF2 search for a saddle and its ends in our DFT code, with the learned potential PET-MAD choosing the steps (80 atoms): 1,625 s on 16 vCPUs (Intel Xeon).", "rev-vdW-DF2 relaxation of a slab in our DFT code (64 atoms): 22 s on 16 vCPUs (AMD EPYC).", "rev-vdW-DF2 single point on a slab in our DFT code, with a search for lower electronic states, 3 runs (64 to 80 atoms): 15 to 615 s each on 16 vCPUs (AMD EPYC, Intel Xeon).", "r²SCAN+rVV10 single point on a slab in our DFT code, with a search for lower electronic states, 2 runs (64 to 80 atoms): 126 to 202 s each on 16 vCPUs (AMD EPYC, Intel Xeon).", "optB88-vdW single point on a slab in our DFT code, with a search for lower electronic states, 2 runs (64 to 80 atoms): 29 to 36 s each on 16 vCPUs (AMD EPYC).", "RPBE single point on a slab in our DFT code, with a search for lower electronic states, 2 runs (64 to 80 atoms): 24 to 58 s each on 16 vCPUs (AMD EPYC, Intel Xeon).", "searches for saddles and their ends with a learned potential, and not DFT (80 atoms): 11 s on one shared H100.", "rev-vdW-DF2 force constants of an adsorbate by finite differences in our DFT code, 3 runs (80 atoms): 432 to 1,925 s each on 16 vCPUs (Intel Xeon)."]}